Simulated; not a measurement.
{"formula": "NbPt6Cu5", "space_group": "Cmmm", "property": "Bader charges", "method": {"name": "r²SCAN, with Bader's analysis of the density", "program": "our DFT code", "known_error": "In our tests on over 100 crystals, our DFT code's and VASP's mean charges of an element differed by 0.01 e in the median, and by about 0.3 e at most, in perchlorates, where our DFT code's match a calculation with all the electrons."}, "notes": ["Sites are numbered by element in the order of the structure's list, and are given only where an element's atoms differ by 0.05 e or more.", "A Bader charge is not an oxidation state: in a salt it's usually smaller, and in an alloy it also counts how the atoms share the space.", "Our own script averages the atoms' charges, and gives any maximum of the density on a bond between two like atoms of a non-metal or metalloid to those atoms.", "Electrons between the atoms, as in an electride, count as an atom's unless the density has a maximum there.", "The values leave out spin–orbit coupling."], "structure": {"cell": {"a": 3.925, "b": 11.747, "c": 7.266}, "sites": [["Nb", "2a", 0, 0, 0], ["Pt", "4l", 0, 0.5, 0.2481], ["Pt", "8n", 0, 0.1673, 0.2538], ["Cu", "2d", 0, 0, 0.5], ["Cu", "4i", 0, 0.3294, 0], ["Cu", "4j", 0, 0.3368, 0.5]], "relaxed_in": "r²SCAN", "starting_structure": "a calculated one from the Alexandria database"}, "values": {"mean_charges_e": {"Nb": 1.72, "Pt": -0.57, "Cu": 0.34}, "charges_of_unlike_sites_e": {"Pt1": -0.63, "Pt2": -0.54, "Cu1": 0.37, "Cu2": 0.3, "Cu3": 0.36}, "mean_basin_volumes_Å3": {"Nb": 11.3, "Pt": 17.3, "Cu": 10.4}}, "ground_state": {"method": "r²SCAN", "program": "our DFT code", "energy_above_hull_meV_per_atom": 5, "magnetic_order": "none"}, "run_times": {"this_property": ["Our DFT code, r²SCAN single point with Bader charges (12 atoms, 540 k-points): 76 s on 4 vCPUs (Intel Xeon)."]}}